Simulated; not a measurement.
{"formula": "Ti5Fe4Ir", "space_group": "P4/mmm", "property": "magnetic moments under pressure", "method": {"name": "r²SCAN, from cells of slightly less and more volume with the shape and atoms relaxed, at 0 K", "program": "dft", "known_error": "In our tests of r²SCAN on three strongly magnetic metals, the net moment's fall with pressure was within 12% of the measured one in two of them, but three times too small in YFe₂, and in 29 crystals whose d ln m/d ln V was 1 or more, another meta-GGA found no magnetic order in half, and typically differed by a factor of two in the rest."}, "notes": ["The values leave out spin–orbit coupling.", "The remaining notes are on the crystal's structure and ground state.", "r²SCAN puts the magnetic metals Cr, Fe and Co too low in energy beside many of their compounds, so one that has been made can seem unstable, most of all where that element is among its competing phases.", "r²SCAN can give a metal moments that are too large, or that the real one lacks, and can choose the wrong order."], "caution": "The crystal's structure or ground state is in some doubt; see the notes after the results.", "values": {"log_moment_slope_with_log_volume": null, "hydrostatic_bulk_modulus_GPa": null}, "structure": {"cell": {"a": 3.003, "c": 15.196}, "sites": [["Ti", "1a", 0, 0, 0], ["Ti", "2g", 0, 0, 0.1976], ["Ti", "2g", 0, 0, 0.3917], ["Fe", "2h", 0.5, 0.5, 0.0992], ["Fe", "2h", 0.5, 0.5, 0.2989], ["Ir", "1d", 0.5, 0.5, 0.5]], "relaxed_in": "r²SCAN", "starting_structure": "a calculated one from the Alexandria database"}, "ground_state": {"method": "r²SCAN", "program": "dft", "energy_above_hull_meV_per_atom": 19, "magnetic_order": "ferrimagnetic", "kind_of_order_is_decided_in_this_method": false}, "notes_on_the_results": {"notes": ["Under pressure the stress doesn't follow the strain smoothly, as happens near a transition, so the numbers that follow may be far off, and don't count as results. With 2% less and more volume (steps of 0.02 in ln V), and the shape and atoms relaxed, in the same magnetic order, the pressure changes by +0.20 and −2.54 GPa, which is a bulk modulus of 68.3 GPa. Each 1% of volume changes a by 0.29% and c by 0.42%. The integral of the spin density's size, which is 1.27 μB per atom, changes by −23.21% when squeezed and by +7.25% when stretched. Those make no single slope, as where the spin state changes. The squeezed side alone gives a d ln m/d ln V of 11.61 and the stretched side 3.63, and neither counts as a result.", "The remaining notes are on the crystal's structure and ground state.", "The magnetic order is undecided, since the lowest states are too close to rank with confidence."]}, "run_times": {"this_property": ["r²SCAN relaxation in a fixed cell, 7 runs (10 atoms, 676 k-points, spin-polarised): from 20 s (1 step) to 80 s (3 steps) on 16 vCPUs (AMD EPYC), summing to 4.8 min."]}}